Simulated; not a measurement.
{"formula": "C9H15F3O3", "space_group": "P6_3", "property": "effective masses", "method": {"name": "r²SCAN+rVV10 without spin–orbit coupling or phonons, as the bare bands' conductivity masses, averaged over each edge's carriers at 300 K", "program": "The DFT code and BoltzTraP2 26.3.1"}, "notes": ["A carrier's mass is the harmonic mean over directions.", "The distance to the next band is the least at one k-point, among the states within 0.1 eV of the edge.", "Values are capped at 50 mₑ. A heavier mass is only rough, and the interpolation's noise can make it far too light.", "The remaining notes are on the crystal's structure and ground state.", "In a crystal of molecules, the gap in r²SCAN+rVV10 was typically 35 to 45% narrower than by G₀W₀ in our tests."], "caution": "Some of these results are doubtful; see the notes after them.", "values": {"electron_mass_mₑ": 1.2, "electron_masses_by_direction_mₑ": {"in the ab plane": 1.2, "along c": 1.1}, "electron_density_of_states_mass_mₑ": 1.1, "effective_density_of_conduction_states_at_300_K_per_cm3": 3.1e+19, "conduction_bottom_at": "Γ", "distance_to_the_next_conduction_band_eV": 0.42, "hole_mass_mₑ": 9.3, "hole_masses_by_direction_mₑ": {"in the ab plane": "over 50", "along c": 3.4}, "hole_density_of_states_mass_mₑ": 13, "effective_density_of_valence_states_at_300_K_per_cm3": 1.2e+21, "valence_top_at": "H", "distance_to_the_next_valence_band_eV": 0.0}, "structure": {"cell": {"a": 11.264, "c": 4.58}, "sites": [["C", "6c", 0.0631, 0.2955, 0], ["C", "6c", 0.1828, 0.5942, 0.1128], ["C", "6c", 0.2565, 0.5178, 0.0209], ["H", "6c", -0.0157, 0.3167, 0.0817], ["H", "6c", 0.0345, 0.1907, 0.0592], ["H", "6c", 0.0678, 0.3058, 0.7618], ["H", "6c", 0.0799, 0.5465, 0.0186], ["H", "6c", 0.2564, 0.5173, 0.7808], ["O", "6c", 0.1894, 0.8069, 0.1287], ["F", "6c", 0.1637, 0.5836, 0.4176]], "relaxed_in": "r²SCAN+rVV10", "starting_structure": "a measured one from the Crystallography Open Database"}, "ground_state": {"method": "r²SCAN+rVV10", "program": "dft", "energy_above_hull_meV_per_atom": 264, "magnetic_order": "none"}, "notes_on_the_results": {"notes": ["Holes, whose edge lies at H: 63 mₑ in the ab plane and 3.42 along c, with a harmonic mean of 9.26. Their density-of-states mass, with all bands and valleys, is 13.0 mₑ. Two bands meet at the edge, to within 5 meV.", "The remaining notes are on the crystal's structure and ground state.", "Its volume ends 6% smaller than in the measured structure from which it began. The calculation leaves out thermal and zero-point expansion."], "on_the_method": {"known_error": "We have no test on crystals of molecules or on bands as narrow as its holes', whose masses depend strongly on the functional, and whose real carriers often hop as small polarons."}}, "run_times": {"this_property": ["r²SCAN+rVV10 single point with band energies, 6 runs (60 atoms, 20 k-points): from 7 s (bands at 1 k-point) to 1.7 min (bands at 320 k-points) on 16 vCPUs (AMD EPYC), summing to 4.3 min.", "BoltzTraP2, band interpolation and Boltzmann transport (60 atoms, 9 bands, 177 irreducible k-points): 4 s on 4 vCPUs (AMD EPYC).", "Together these used 69 vCPU-minutes."]}}